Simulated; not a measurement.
{"formula": "Pb3O(BO3)F", "space_group": "Pbcm", "property": "large polarons", "method": {"name": "r²SCAN+rVV10, by Fröhlich's model and Feynman's solution of it, from the band masses, the Born charges and the vibrations at Γ, with the response to a field in r²SCAN", "program": "dft", "known_error": "In our tests on six simple semiconductors and halides, the electrons' coupling lay within 20% of the value that follows from measurements in five (listed by Devreese, arXiv:cond-mat/0004497) and was half of it in CuCl (whose measured phonon we took from memory), and holes, edges of d or f bands and compounds of Pb, Bi or Po weren't tested."}, "notes": ["Spin–orbit coupling is left out. Where an edge is made of the levels of Pb, other than s levels, it can change that carrier's mass severalfold, and the other values change with the mass.", "Masses are in electron masses, at the polar phonons' energy from each band edge, and α is the Fröhlich coupling. The model leaves out short-range forces, which can trap a carrier whatever its α.", "The remaining notes are on the crystal's structure and ground state.", "The gap in r²SCAN+rVV10 is typically 20 to 30% too narrow, by our tests.", "With spin–orbit coupling a gap in r²SCAN+rVV10 is usually too narrow, so it needn't be nearer the real one than the gap without."], "caution": "Some of these results are doubtful; see the notes after them.", "values": {"electron_frohlich_coupling": null, "electron_polaron_binding_meV": null, "electron_polaron_mass_m_e": null, "hole_frohlich_coupling": null, "hole_polaron_binding_meV": null, "hole_polaron_mass_m_e": null, "mean_longitudinal_polar_phonon_meV": null}, "structure": {"cell": {"a": 7.541, "b": 6.449, "c": 11.978}, "sites": [["Pb", "4d", 0.1105, 0.0579, 0.25], ["Pb", "8e", 0.3349, 0.5326, 0.1052], ["B", "4c", 0.0237, 0.25, 0], ["O", "4c", 0.2066, 0.25, 0], ["O", "4d", 0.1907, 0.418, 0.25], ["O", "8e", 0.0671, 0.7047, 0.097], ["F", "4d", 0.4324, 0.7978, 0.25]], "relaxed_in": "r²SCAN+rVV10", "starting_structure": "a calculated one from the Materials Project"}, "ground_state": {"method": "r²SCAN+rVV10", "program": "dft", "energy_above_hull_meV_per_atom": 4, "magnetic_order": "none"}, "notes_on_the_results": {"notes": ["A polar vibration is so soft that the coupling depends on small errors in the forces. The lowest polar one lies at 13 cm⁻¹, and its kinetic energy is 77% Pb, 12% F and 11% O. Adding (2.5 meV)² to the square of each vibration's energy changes the coupling by more than our limit of 8%.", "ε∞ is 4.56 and ε₀ is too large to be sure of, and 1/ε∞ − 1/ε₀, as a mean over directions, is 0.188. The longitudinal polar modes that screen most lie between 13 and 72 meV. One mean stands for them only roughly. Of all this, only ε∞ counts as a value.", "Electrons, at Γ: the conductivity mass is 0.76, and α uses ⟨√m⟩² = 0.82. Summed over the polar modes, α is 4.00, and with a mean phonon of 31 meV the length √(ħ/2mω) is 12.2 Å. The polaron is bound by 131 meV, and its mass is 2.3. With the band's anisotropy, the coupling is taken to add to the polaron's mass as α = 4.45 would in a round band. By direction and band, the masses run from about 0.45 to 1.8 or more, so one mass stands for them only roughly. None of these numbers for the electrons counts as a value, since they rest on that soft vibration.", "Holes, at Γ: the conductivity mass is 1.4, and α uses ⟨√m⟩² = 1.5. Summed over the polar modes, α is 5.51, and with a mean phonon of 31 meV the length √(ħ/2mω) is 9.1 Å. The polaron is bound by 186 meV, and its mass is 13. With the band's anisotropy, the coupling is taken to add to the polaron's mass as α = 6.41 would in a round band. By direction and band, the masses run from about 0.78 to 2.4 or more, so one mass stands for them only roughly. The polaron's binding and mass are unsure, since so strongly coupled a carrier may well trap itself and hop, which a large polaron's model doesn't describe. None of these numbers for the holes counts as a value, since they rest on that soft vibration.", "The lowest vibration at Γ, at 13 cm⁻¹, is too near zero to tell whether the crystal would distort.", "The remaining notes are on the crystal's structure and ground state.", "The ground state's band edges weren't searched for again with spin–orbit coupling, so its gap with that may be too wide."]}, "run_times": {"this_property": ["r²SCAN+rVV10 finite-difference Γ-point phonons with their ground state (36 atoms, 36 k-points): 14 min on 16 vCPUs (Intel Xeon).", "r²SCAN DFPT permittivity and Born charges with their ground state (36 atoms, 36 k-points, further k-points of its own for the field's response): 66 s on 16 vCPUs (Intel Xeon).", "r²SCAN+rVV10 single point with band energies (36 atoms, 18 k-points, bands at 56 k-points): 39 s on 16 vCPUs (Intel Xeon).", "Together these used 4.2 vCPU-hours."]}}